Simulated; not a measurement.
{"material": "amorphous Sb₁₈Te₈₂", "family": "chalcogenide glasses", "design": {"Ge": 0, "As": 0, "Sb": 18, "Si": 0, "Ga": 0, "chalcogens": {"Te": 100}}, "nominal_atomic_percent": {"Sb": 18, "Te": 82.0}, "method": "One small cell of this glass, which a learned potential quenched from the melt. r²SCAN-D3 in the DFT code relaxed the atoms without spin, in a cell whose volume the potential had set, and HSE06 was run on the result. A gap lies between a cell's highest filled and lowest empty levels at Γ. The gap without tail states leaves about four orbitals per hundred atoms out of each band. The formation energy is from the elements' crystals, with no correction. The quench is many orders of magnitude faster than any real melt's, and the glass has no hydrogen or pores, so a deposited film may be denser or lighter. This composition may crystallise or unmix when it is really melted. In tests r²SCAN-D3 lowered the potential's resting cells by 20 to 75 meV/atom, so the potential's structures are approximate. No glass with Sb and without Ge was compared with measurements. In such selenides this potential has given Sb four Se at 2.72 Å, where measured Ge–Ga–Sb–Se glasses have three at 2.58 Å, so this network may be its artefact.", "check_against_measurements": "None of these values has been checked against measurements.", "atoms_in_the_cell": {"Sb": 14, "Te": 64}, "shows_crystalline_order": false, "formation_energy_ev_per_atom": 0.038, "r2scan_gap_ev": 0.397, "r2scan_gap_without_tail_states_ev": 0.905, "hse06_gap_ev": 0.523, "hse06_gap_without_tail_states_ev": 1.176, "relaxation": {"converged": true, "steps": 49, "energy_change_ev": -4.282, "largest_force_left_ev_per_angstrom": 0.047}, "structure_from_the_learned_potential": {"cubic_cell_side_angstrom": 13.935, "positions_angstrom": {"Sb": [[6.895, 0.765, 0.18], [1.26, 1.644, 10.994], [0.679, 7.337, 3.072], [4.777, 13.32, 9.976], [2.727, 5.485, 9.328], [12.279, 7.012, 6.644], [4.192, 9.385, 0.721], [6.461, 7.618, 10.579], [7.954, 6.378, 5.876], [13.231, 3.358, 7.502], [11.179, 6.687, 13.581], [3.729, 4.317, 13.022], [11.826, 0.647, 4.837], [12.633, 10.61, 5.161]], "Te": [[12.987, 8.06, 11.766], [1.537, 9.892, 4.406], [8.281, 0.74, 7.511], [9.312, 13.684, 1.416], [7.478, 8.018, 3.408], [1.707, 13.703, 6.303], [11.723, 12.198, 10.917], [4.579, 11.253, 12.387], [11.953, 4.247, 3.268], [8.512, 4.496, 8.364], [12.153, 1.64, 9.589], [11.519, 8.253, 3.681], [9.19, 11.022, 5.625], [7.863, 3.327, 13.121], [4.275, 2.044, 2.642], [3.331, 6.169, 2.508], [13.625, 0.949, 0.061], [11.489, 9.179, 1.032], [0.737, 5.826, 5.449], [8.245, 2.744, 3.37], [5.816, 7.682, 7.339], [6.121, 4.879, 0.852], [2.22, 9.183, 7.263], [5.348, 12.253, 2.167], [8.355, 11.023, 2.165], [12.669, 13.147, 7.192], [4.145, 5.592, 6.724], [8.223, 1.898, 10.387], [4.545, 0.334, 5.815], [9.61, 8.561, 7.236], [5.653, 11.236, 8.198], [11.553, 3.728, 11.449], [12.397, 12.477, 3.047], [9.914, 12.348, 8.101], [10.692, 4.081, 6.029], [2.235, 2.636, 8.402], [9.534, 5.139, 2.25], [3.847, 1.468, 12.403], [7.065, 7.786, 13.536], [5.243, 1.814, 8.119], [3.015, 8.338, 10.319], [10.807, 9.517, 10.867], [12.63, 12.263, 13.544], [13.541, 9.314, 8.051], [5.206, 4.702, 10.498], [7.96, 10.493, 13.321], [1.003, 4.48, 11.793], [4.787, 8.567, 3.889], [2.851, 13.607, 1.986], [1.982, 12.683, 9.553], [13.361, 5.27, 0.847], [8.417, 13.869, 4.709], [7.829, 13.42, 11.728], [6.296, 4.135, 4.808], [11.025, 1.962, 13.608], [7.6, 10.314, 9.947], [5.083, 11.389, 4.846], [0.551, 1.691, 4.579], [1.835, 11.586, 12.258], [1.627, 10.573, 1.364], [12.885, 5.665, 9.128], [2.756, 7.451, 13.003], [9.112, 6.547, 10.119], [2.104, 3.588, 1.736]]}}, "structure_relaxed_by_dft": {"cubic_cell_side_angstrom": 13.935, "positions_angstrom": {"Sb": [[7.385, 1.464, 0.668], [1.201, 1.545, 11.064], [0.892, 7.825, 3.196], [4.406, 13.133, 9.521], [2.869, 5.125, 9.244], [12.068, 6.84, 6.874], [3.974, 9.228, 0.438], [6.326, 7.271, 10.344], [8.309, 6.204, 5.269], [13.361, 3.16, 7.499], [11.479, 6.94, 13.896], [3.79, 4.311, 12.982], [11.216, 0.656, 4.797], [12.585, 10.758, 5.382]], "Te": [[12.903, 8.06, 11.691], [1.784, 10.095, 5.032], [7.901, 0.607, 7.921], [9.867, 0.161, 0.884], [7.64, 8.412, 3.515], [1.923, 0.063, 5.367], [11.775, 12.349, 11.036], [3.835, 11.452, 12.497], [12.062, 4.684, 3.701], [8.477, 3.951, 8.674], [11.915, 1.681, 9.781], [11.932, 8.377, 3.694], [9.668, 10.449, 5.93], [8.279, 3.786, 13.166], [3.981, 1.4, 1.951], [3.923, 6.567, 2.469], [13.847, 1.191, 0.18], [11.17, 9.504, 1.161], [1.091, 4.397, 5.257], [8.557, 2.636, 3.401], [6.29, 7.341, 7.315], [6.394, 5.412, 0.745], [1.595, 7.967, 7.016], [4.575, 12.261, 2.208], [7.982, 12.132, 1.988], [12.562, 13.451, 7.058], [4.074, 5.739, 6.577], [8.28, 1.524, 10.607], [4.39, 1.321, 4.769], [9.64, 8.027, 7.897], [5.55, 10.899, 8.228], [11.653, 3.843, 11.501], [11.981, 12.475, 3.06], [10.089, 11.979, 8.286], [10.722, 4.042, 6.221], [2.165, 2.281, 8.433], [9.61, 5.469, 2.552], [3.814, 1.464, 12.359], [6.857, 7.909, 13.472], [5.224, 1.458, 7.933], [3.285, 8.073, 10.116], [10.751, 9.864, 11.848], [12.994, 12.539, 13.67], [13.277, 9.297, 8.094], [5.465, 4.527, 10.427], [7.805, 11.094, 13.24], [1.086, 4.267, 11.93], [5.047, 9.077, 4.327], [1.666, 12.126, 2.743], [2.04, 11.864, 8.58], [13.766, 5.854, 1.149], [8.279, 0.019, 4.694], [6.793, 13.576, 12.127], [6.497, 3.982, 4.766], [11.414, 2.646, 0.14], [7.903, 10.503, 9.653], [5.297, 11.783, 4.961], [0.326, 1.989, 4.072], [1.26, 11.732, 11.345], [1.141, 9.769, 1.057], [13.206, 5.533, 9.109], [2.697, 7.298, 12.71], [9.188, 6.17, 10.157], [2.744, 4.029, 1.911]]}}, "run_times": ["a learned potential's quench at 0.5 K/ps in LAMMPS, 4 melts to a run, 4 runs (400 atoms): 7,169 to 7,253 s each on 4 vCPUs (AMD EPYC).", "a learned potential's quench of 6 small cells in LAMMPS (79 atoms): 345 s on 4 vCPUs (AMD EPYC).", "r²SCAN-D3 relaxation, 6 runs (78 to 79 atoms): 245 to 632 s each on 16 vCPUs (AMD EPYC, Intel Xeon).", "r²SCAN-D3 single point, 6 runs (78 to 79 atoms): 10 to 37 s each on 16 vCPUs (AMD EPYC, Intel Xeon).", "HSE06 single point, 6 runs (78 to 79 atoms): 29 to 48 s each on 16 vCPUs (AMD EPYC)."]}